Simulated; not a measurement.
{"formula": "ZrAg2", "space_group": "I4/mmm", "property": "electric field gradients and quadrupole couplings", "method": {"name": "r²SCAN", "program": "dft", "known_error": "In our tests on 74 crystals, none a known magnet or with a U, 83 quadrupole couplings lay typically 10% from the measured ones, but small ones can be far off, and in four salts with nearly degenerate d orbitals Fe's Mössbauer splittings were mostly 1.6 to 3 times too large."}, "notes": ["The gradients are for atoms at rest. Vzz is the tensor's principal value of largest size. A coupling is the size of eQVzz/h, for the isotope's tabulated quadrupole moment Q (Stone, IAEA, INDC(NDS)-0833, 2021).", "The gradients are those of the magnetic state, whose order, uneven filling of the orbitals or slight distortion can give a site a gradient or an asymmetry that the structure's symmetry forbids. Where it makes a site's atoms differ, the largest is given. An NQR line leaves out the hyperfine field of that order, which would split it.", "The remaining notes are on the crystal's structure and ground state.", "A real form can lie above another if it is made at high pressure or temperature. DFT can also misrank two forms, as r²SCAN puts rutile above anatase, and hcp Co above bcc.", "r²SCAN can give a metal moments that are too large, or that the real one lacks, and can choose the wrong order."], "caution": "Some of these results are doubtful; see the notes after them.", "structure": {"cell": {"a": 3.537, "c": 9.062}, "sites": [["Zr", "2a", 0, 0, 0], ["Ag", "4e", 0, 0, 0.3276]], "relaxed_in": "r²SCAN", "starting_structure": "a calculated one from the Materials Project"}, "values": {"sites": {"Zr": {"Vzz_1e21_V_per_m2": 4.55, "asymmetry": 0.0, "Vzz_axis": "along c (towards a neighbouring Ag)", "isotope": "91Zr", "quadrupole_coupling_size_MHz": 19.4, "highest_NQR_line_MHz": 5.81}, "Ag": {"Vzz_1e21_V_per_m2": -0.06, "asymmetry": 0.0}}}, "ground_state": {"method": "r²SCAN", "program": "dft", "energy_above_hull_meV_per_atom": 37, "magnetic_order": "antiferromagnetic"}, "notes_on_the_results": {"notes": ["At Ag, a coarser mesh of k-points may change the gradient by up to a quarter, or by 0.04 × 10²¹ V/m² where it is small.", "The remaining notes are on the crystal's structure and ground state.", "Another structure of this formula, one from Alexandria in space group P6/mmm, lies 17 meV per atom below the crystal."]}, "run_times": {"this_property": ["r²SCAN single point with electric field gradients, 2 runs (6 atoms, spin-polarised): 18 s (1,620 k-points) and 49 s (3,468 k-points) on 16 vCPUs (AMD EPYC)."]}}